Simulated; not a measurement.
{"formula": "Y2Mn2O7", "space_group": "Fd-3m", "property": "dielectric response", "method": {"name": "PBEsol+U (U = 3.9 eV on Mn) perturbation theory, at 0 K, in its magnetic order", "program": "dft", "known_error": "In our tests of PBEsol on magnetic insulators, nearly all with a U, the electronic permittivity was typically 17% above the measured one (17 crystals, whose mean errors ran from 5 to 40%), and the static one typically 15% off, mostly too high, and at worst by about 43% (19, many measured at room temperature)."}, "notes": ["The indices and the reflectance, at normal incidence, hold well below the gap and above the vibrations, and the polarisability is by Clausius and Mossotti's relation.", "Tensors have x along a and y in the plane of a and b, and a Born tensor is that of the atom at its site's listed position, with a row for each direction of the field. An element's sites are numbered in the structure's order.", "The listed frequencies are harmonic, at Γ and transverse, with each degenerate set given once. Stability away from Γ wasn't calculated.", "The remaining notes are on the crystal's structure and ground state.", "In our tests on oxides, the gap in r²SCAN with a U missed measured ones by 0.5 eV on average, and was about as often too wide as too narrow.", "r²SCAN+U can choose the wrong magnetic order, or give one to a crystal that really has none."], "caution": "Some of these results are doubtful; see the notes after them.", "structure": {"origin_choice": 2, "cell": {"a": 9.914}, "sites": [["Y", "16c", 0, 0, 0], ["Mn", "16d", 0.5, 0.5, 0.5], ["O", "8a", 0.125, 0.125, 0.125], ["O", "48f", 0.4219, 0.125, 0.125]], "relaxed_in": "r²SCAN+U (U = 1.7 eV on Mn)", "starting_structure": "a measured one from the Crystallography Open Database"}, "values": {"static_permittivity": 19.7, "electronic_permittivity": 7.66, "ionic_permittivity": 12.0, "refractive_index": 2.77, "principal_refractive_indices": [2.768, 2.768, 2.768], "birefringence": 0.0, "reflectance_below_the_gap": 0.22, "electronic_polarisability_Å3_per_formula_unit": 19.9, "static_permittivity_tensor": [[19.7, 0, 0], [0, 19.7, 0], [0, 0, 19.7]], "electronic_permittivity_tensor": [[7.66, 0, 0], [0, 7.66, 0], [0, 0, 7.66]], "born_charges_e": [{"site": "Y", "mean": 3.86, "tensor": [[3.86, 0.06, 0.06], [0.06, 3.86, 0.06], [0.06, 0.06, 3.86]]}, {"site": "Mn", "mean": 4.42, "tensor": [[4.42, -0.4, -0.4], [-0.4, 4.42, -0.4], [-0.4, -0.4, 4.42]]}, {"site": "O1", "mean": -2.68}, {"site": "O2", "mean": -2.32, "tensor": [[-1.61, 0, 0], [0, -2.67, -1.25], [0, -1.25, -2.67]]}], "infrared_active_frequencies_cm-1": [150, 191, 289, 352, 453, 493, 544], "permittivity_that_each_adds": [4.22, 0.54, 0.87, 0.24, 4.35, 0.42, 1.4], "other_optical_frequencies_cm-1": [75, 132, 235, 271, 275, 328, 331, 337, 377, 392, 441, 485, 493, 507, 557, 589, 600, 667], "highest_polar_longitudinal_frequency_cm-1": 665}, "measured": ["The measured highest Raman-active phonon that isn't an LO mode is 591 cm⁻¹, by Raman scattering, on a powder (Karoblis et al., Inorganic Chemistry, 2023).", "A measured frequency includes anharmonicity, which a harmonic one leaves out, and a mode that the measurement doesn't see can lie higher.", "Measured: highest zone-centre phonon 591 cm⁻¹ (powder, Raman)."], "ground_state": {"method": "r²SCAN+U", "program": "dft", "energy_above_hull_meV_per_atom": 0, "magnetic_order": "ferromagnetic"}, "notes_on_the_results": {"notes": ["Perturbation theory here doesn't take r²SCAN+U with spin, so the crystal was relaxed again in PBEsol+U, with a U of 3.9 eV on Mn. These results are for that crystal, and the structure that is given is the one from which it began. The new cell is 0.7% smaller, and its gap on the k-mesh is 1.13 eV.", "Of the 12.0 that the ions add to the mean permittivity, 4.35 comes from the vibration at 453 cm⁻¹ (kinetic energy 59% O and 31% Mn), 4.22 from that at 150 cm⁻¹ (48% Y, 36% Mn and 16% O) and 1.40 from that at 544 cm⁻¹ (83% O and 15% Mn). The polar vibrations' mean frequency, weighted by what each adds and taken over inverse squares, is 223 cm⁻¹.", "The lowest optical vibration's kinetic energy is 98% Y, and the highest one's 100% O.", "With so narrow a gap the electronic permittivity can be far off.", "The structure's symmetry forbids piezoelectricity."]}, "run_times": {"this_property": ["PBEsol+U single point, 2 runs (22 atoms, spin-polarised): 14 s (6×6×6 k-mesh) and 32 s (4×4×4 k-mesh) on 4 vCPUs.", "PBEsol+U relaxation (22 atoms, 4×4×4 k-mesh, spin-polarised, 5 steps): 95 s on 4 vCPUs (Intel Xeon).", "PBEsol+U single point with band energies (22 atoms, 6×6×6 k-mesh, bands at 20 k-points, spin-polarised): 13 s on 16 vCPUs (Intel Xeon).", "PBEsol+U single point with band energies (22 atoms, 6×6×6 k-mesh, bands at 5 k-points, spin-polarised): 16 s on 4 vCPUs (AMD EPYC).", "PBEsol+U DFPT Γ-point phonons, permittivity and Born charges with their ground state (22 atoms, 5×5×5 k-mesh, 6×6×6 k-mesh for the field's response in a reduced basis, spin-polarised): 12 min on 16 vCPUs (Intel Xeon).", "Together these used 3.5 vCPU-hours."]}}